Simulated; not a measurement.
{"material": "amorphous SiO₂/largely crystalline HfO₂ with an oxide layer of 75% Sc and 25% Zr", "family": "dipole layers between amorphous silica and largely crystalline hafnia", "design": {"dopant": "Sc", "codopant": "Zr", "share": 25}, "added_cations_1e14_per_cm2": {"Sc": 5.44, "Zr": 1.81}, "method": "Learned potentials made this structure. NEP89 quenched the two films, and PET-MAD relaxed them, and then, with every mass set to 25 u, melted the middle of the stack at 5000 K, held it at 3200 K for 4.5 ps, cooled it to 1400 K in 9 ps and then to 100 K, and relaxed it. r²SCAN at 500 eV (PAW, Γ point, dipole correction) then relaxed it for up to 12 steps, towards 0.12 eV/Å. Atoms tagged 0 stayed where the potentials put them, and those tagged 2 moved as one body. The undoped stacks' and crystalline oxides' values were calculated beforehand in the DFT code, with the same PAW files. A threshold shift is the vacuum step of a blank, which is the same stack with a layer of HfO₂, less this stack's.", "check_against_measurements": "This method missed its check: for six elements, differences between mean shifts were 0.32 V off, where 0.25 was allowed and predicting no change gives 0.44. That supports a large change's direction, and not its size. The other quantities are unchecked. Measured with Sc alone, in other stacks: −0.05 V for a whole film of its oxide, with fixed charge taken out (Adachi et al., ECS Transactions 11(4), 157, 2007). No measured shift was compared for Zr.", "limits": "There is no silicon channel, gate metal or fixed charge, and the layer was put at the interface by hand. The potentials have no explicit long-range electrostatics. PET-MAD's energies favour large dipoles more than r²SCAN's do, so it probably exaggerates differences between layers. The slab's free faces can set its gap. The melt's height is fixed by an assumed volume for each oxide, which the added thickness mostly repeats.", "note": "This is one small glass. Its step scatters from glass to glass by 0.6 to 1.2 V, depending on the layer, so only the mean of many is a prediction. A state's shares are as the DFT code divides it among the atoms, and another division would give other shares.", "zero_of_the_shifts": "The blank only adds HfO₂ to HfO₂, which should shift nothing, yet its vacuum step lies 0.26 ± 0.05 V from that of the stack with no layer, for an unknown cause. So the zero of these shifts is unsure by about that much, and those from the blank were mostly more negative than the measured ones. This layer's mean shift is negative from the blank and positive from the stack with no layer, so the calculation doesn't show which way it moves a threshold.", "threshold_shift_of_all_cells_V": {"mean": -0.124, "standard_error": 0.065, "cells": 127, "mean_from_the_stack_with_no_layer": 0.14}, "r2SCAN": {"vacuum_step_hafnia_less_silica_eV": -2.098, "slab_gap_eV": 3.604, "highest_filled_state_shares": {"O": 0.96, "Si": 0.01, "Hf": 0.02, "Zr": 0.0, "Sc": 0.01}, "lowest_empty_state_shares": {"O": 0.28, "Si": 0.01, "Hf": 0.08, "Zr": 0.04, "Sc": 0.6}, "threshold_shift_V": 0.683, "largest_force_left_eV_per_angstrom": 0.68, "dopants": {"Sc": {"effective_coordination_number": 4.83, "oxygen_bond_angstrom": 2.068, "share_of_its_oxygens_on_Si": 0.25, "share_of_its_oxygens_on_Hf": 0.67}, "Zr": {"effective_coordination_number": 4.53, "oxygen_bond_angstrom": 2.034, "share_of_its_oxygens_on_Si": 0.44, "share_of_its_oxygens_on_Hf": 0.33}}, "Si_O_Si_bridges": 44, "oxygens_on_one_Si": 9, "O_O_bonds": 0}, "structure_from_the_learned_potentials": {"cell_angstrom": [10.5, 10.5, 29.0], "elements": "O O O O O Si Si O Si Si Si O Si Si O O O Si O Si Si O O Si Si Si O O O O O Si O O O O O O O O Si O O O Si O O O O O O O O Si O O O Si Si O Si Si Si O Si O Si O O O O O Hf O O O Hf O Hf O O O O O O O Hf O O O Hf Hf O O O O Hf O O O O O O Hf Hf O Hf O Hf O O Hf O O Hf Hf O O Hf O Hf O Hf O Hf O Hf O O Hf O Hf O O Hf O O O O O O O Hf Hf Zr O O O Sc Sc Sc O O Zr O Sc O O Sc O Sc O O O O", "tags": "101011000000111100101101001100010011001110100001010111001011010010110110211222221212112212212221212111111112222111222112211211122212121221211211111111111111111111111", "positions_angstrom": [[9.592, 7.277, 10.749], [6.463, 9.793, 5.416], [7.986, 5.604, 12.359], [7.145, 3.904, 5.796], [0.1, 5.579, 12.545], [9.268, 0.766, 9.137], [5.062, 9.721, 6.254], [4.737, 3.018, 6.34], [2.286, 0.317, 6.333], [1.471, 7.931, 7.602], [6.609, 5.971, 8.689], [3.157, 4.156, 8.07], [3.593, 5.099, 11.934], [9.395, 5.82, 11.51], [1.147, 8.117, 9.205], [3.031, 4.309, 13.236], [5.326, 6.929, 8.314], [5.747, 4.28, 6.531], [3.366, 6.656, 12.32], [3.699, 2.698, 7.529], [0.038, 8.554, 10.316], [3.777, 2.363, 11.799], [3.79, 0.089, 5.697], [1.753, 8.306, 15.834], [8.681, 3.822, 6.364], [6.807, 9.943, 8.683], [9.66, 9.843, 9.808], [5.221, 4.845, 11.8], [4.597, 8.189, 6.144], [6.177, 4.528, 8.082], [0.676, 4.201, 8.708], [3.743, 1.795, 10.234], [8.748, 3.639, 7.984], [8.982, 10.395, 5.476], [9.823, 5.842, 15.824], [6.785, 6.149, 10.246], [1.889, 9.407, 7.045], [8.011, 6.479, 7.968], [9.742, 2.129, 9.896], [7.643, 0.808, 9.033], [2.154, 3.956, 9.343], [4.516, 2.015, 8.748], [3.337, 1.93, 14.483], [9.978, 0.842, 7.693], [9.97, 1.032, 6.077], [5.452, 10.163, 7.793], [8.366, 7.775, 5.654], [6.295, 1.848, 15.69], [2.732, 6.909, 7.35], [4.339, 7.769, 14.565], [0.962, 0.732, 5.469], [6.41, 0.465, 17.965], [4.29, 0.322, 10.506], [4.45, 7.665, 12.971], [9.45, 2.54, 5.717], [2.49, 1.681, 7.207], [5.982, 7.13, 12.699], [7.912, 9.303, 5.995], [5.403, 10.022, 11.363], [6.375, 9.378, 10.175], [9.066, 6.73, 6.708], [6.49, 5.886, 11.802], [4.341, 6.862, 7.005], [4.889, 5.607, 6.1], [2.812, 2.671, 13.123], [9.337, 5.275, 6.026], [9.736, 3.636, 9.26], [6.251, 0.275, 12.564], [0.046, 7.358, 7.038], [2.729, 4.856, 10.57], [9.28, 4.664, 10.387], [7.828, 9.237, 7.628], [9.61, 9.402, 22.044], [1.685, 9.544, 19.713], [1.361, 4.451, 18.327], [0.222, 0.652, 21.765], [6.941, 7.652, 23.135], [5.79, 2.402, 23.575], [4.35, 2.4, 22.055], [2.982, 9.393, 23.517], [1.619, 2.354, 19.624], [0.538, 5.902, 23.58], [6.804, 4.285, 17.406], [5.79, 5.905, 23.575], [6.797, 5.829, 19.638], [9.365, 2.515, 19.868], [6.942, 4.152, 23.14], [2.98, 5.897, 23.528], [4.152, 9.509, 19.85], [0.223, 4.15, 21.768], [9.607, 2.402, 22.047], [2.896, 7.817, 19.489], [2.944, 0.65, 21.57], [5.47, 4.15, 21.759], [2.981, 2.392, 23.534], [7.31, 6.31, 15.365], [9.608, 5.902, 22.043], [1.215, 2.49, 12.965], [0.538, 2.399, 23.584], [6.874, 2.482, 19.268], [4.33, 4.059, 17.955], [4.141, 2.322, 19.964], [1.665, 6.709, 16.228], [2.84, 0.738, 19.396], [0.16, 9.416, 18.365], [6.91, 9.264, 19.73], [0.21, 5.945, 17.738], [5.471, 7.648, 21.749], [4.353, 5.898, 22.054], [2.948, 7.638, 21.569], [8.229, 2.406, 23.512], [7.978, 7.541, 19.42], [9.608, 7.832, 13.995], [1.135, 7.428, 18.695], [1.69, 7.647, 23.154], [1.688, 4.147, 23.16], [8.198, 4.152, 21.556], [0.234, 8.884, 16.303], [8.198, 4.549, 15.928], [8.198, 0.656, 21.555], [6.938, 0.653, 23.138], [9.41, 5.856, 19.762], [2.399, 0.966, 15.985], [8.229, 9.403, 23.505], [2.99, 3.958, 19.451], [9.232, 7.646, 17.825], [7.882, 0.634, 19.41], [2.945, 4.14, 21.576], [0.539, 9.4, 23.582], [4.355, 9.398, 22.046], [1.639, 8.185, 14.197], [1.69, 0.648, 23.156], [8.693, 3.128, 14.733], [0.226, 7.653, 21.76], [8.046, 4.161, 19.369], [5.79, 9.402, 23.568], [8.23, 5.906, 23.507], [1.352, 0.611, 17.862], [8.2, 7.65, 21.553], [9.366, 0.655, 18.042], [9.37, 9.319, 19.912], [5.468, 0.652, 21.753], [0.19, 2.388, 18.175], [5.634, 2.345, 17.548], [0.123, 9.494, 13.483], [9.073, 0.456, 13.839], [7.157, 9.243, 15.265], [2.257, 2.387, 9.828], [5.306, 5.848, 18.299], [5.508, 9.249, 18.355], [0.621, 6.38, 14.201], [4.398, 9.025, 12.146], [0.718, 9.141, 11.664], [7.122, 0.578, 14.355], [3.826, 5.872, 19.886], [10.399, 2.078, 14.356], [9.341, 4.09, 17.685], [3.838, 1.252, 17.55], [8.798, 7.82, 15.788], [0.841, 2.422, 16.184], [5.934, 7.681, 15.623], [2.795, 9.426, 16.329], [1.105, 0.338, 14.564], [4.161, 7.582, 17.967], [6.586, 7.605, 17.658]]}, "structure_after_r2SCAN": {"cell_angstrom": [10.5, 10.5, 29.0], "elements": "O O O O O Si Si O Si Si Si O Si Si O O O Si O Si Si O O Si Si Si O O O O O Si O O O O O O O O Si O O O Si O O O O O O O O Si O O O Si Si O Si Si Si O Si O Si O O O O O Hf O O O Hf O Hf O O O O O O O Hf O O O Hf Hf O O O O Hf O O O O O O Hf Hf O Hf O Hf O O Hf O O Hf Hf O O Hf O Hf O Hf O Hf O Hf O O Hf O Hf O O Hf O O O O O O O Hf Hf Zr O O O Sc Sc Sc O O Zr O Sc O O Sc O Sc O O O O", "tags": "101011000000111100101101001100010011001110100001010111001011010010110110211222221212112212212221212111111112222111222112211211122212121221211211111111111111111111111", "positions_angstrom": [[9.603, 7.33, 10.687], [6.463, 9.793, 5.416], [8.151, 5.68, 12.33], [7.145, 3.904, 5.796], [0.303, 5.486, 12.199], [9.258, 0.782, 9.13], [5.062, 9.721, 6.254], [4.737, 3.018, 6.34], [2.286, 0.317, 6.333], [1.471, 7.931, 7.602], [6.609, 5.971, 8.689], [3.157, 4.156, 8.07], [3.83, 5.099, 11.683], [9.49, 5.847, 11.37], [1.166, 8.145, 9.192], [3.246, 4.555, 13.122], [5.326, 6.929, 8.314], [5.747, 4.28, 6.531], [3.751, 6.74, 11.674], [3.699, 2.698, 7.529], [0.053, 8.6, 10.283], [4.111, 2.789, 11.571], [3.79, 0.089, 5.697], [2.699, 7.94, 15.127], [8.681, 3.822, 6.364], [6.807, 9.943, 8.683], [9.641, 9.86, 9.789], [5.465, 4.83, 11.748], [4.597, 8.189, 6.144], [6.177, 4.528, 8.082], [0.676, 4.201, 8.708], [3.832, 1.876, 10.228], [8.748, 3.639, 7.984], [8.982, 10.395, 5.476], [10.144, 5.596, 15.51], [6.831, 6.3, 10.235], [1.889, 9.407, 7.045], [8.011, 6.479, 7.968], [9.74, 2.139, 9.897], [7.631, 0.822, 9.02], [2.152, 3.924, 9.328], [4.516, 2.015, 8.748], [3.973, 2.051, 14.156], [9.978, 0.842, 7.693], [9.97, 1.032, 6.077], [5.452, 10.163, 7.793], [8.366, 7.775, 5.654], [7.169, 2.092, 15.416], [2.732, 6.909, 7.35], [4.211, 7.248, 14.345], [0.962, 0.732, 5.469], [7.494, 0.342, 17.375], [4.377, 0.464, 10.758], [4.513, 7.613, 12.77], [9.45, 2.54, 5.717], [2.49, 1.681, 7.207], [6.115, 7.106, 12.817], [7.912, 9.303, 5.995], [5.576, 10.124, 11.456], [6.372, 9.412, 10.188], [9.066, 6.73, 6.708], [6.657, 5.928, 11.784], [4.341, 6.862, 7.005], [4.889, 5.607, 6.1], [3.236, 2.884, 12.991], [9.337, 5.275, 6.026], [9.732, 3.634, 9.242], [6.596, 0.301, 12.554], [0.046, 7.358, 7.038], [2.784, 4.862, 10.469], [9.187, 4.71, 10.276], [7.828, 9.237, 7.628], [10.656, 9.185, 21.492], [2.71, 9.267, 19.095], [2.189, 4.214, 17.859], [1.268, 0.435, 21.213], [7.987, 7.434, 22.583], [6.836, 2.185, 23.022], [5.396, 2.183, 21.503], [4.028, 9.176, 22.965], [2.641, 2.123, 19.109], [1.584, 5.685, 23.028], [7.622, 3.982, 17.275], [6.836, 5.688, 23.022], [7.781, 5.638, 19.217], [10.362, 2.266, 19.377], [7.988, 3.936, 22.588], [4.026, 5.68, 22.976], [5.191, 9.245, 19.208], [1.269, 3.933, 21.216], [10.653, 2.185, 21.495], [3.916, 7.58, 18.869], [3.99, 0.433, 21.018], [6.516, 3.933, 21.207], [4.027, 2.175, 22.981], [7.423, 5.848, 15.291], [10.654, 5.685, 21.491], [1.694, 2.546, 12.744], [1.584, 2.182, 23.032], [7.837, 2.196, 19.0], [5.142, 3.893, 17.387], [5.174, 2.134, 19.328], [2.179, 6.398, 15.654], [3.822, 0.483, 18.827], [1.14, 9.18, 17.751], [7.885, 9.121, 19.174], [0.986, 5.703, 17.256], [6.517, 7.431, 21.197], [5.399, 5.681, 21.502], [3.994, 7.421, 21.017], [9.275, 2.189, 22.96], [8.946, 7.38, 18.955], [9.89, 7.642, 13.906], [2.161, 7.102, 18.133], [2.736, 7.43, 22.602], [2.734, 3.93, 22.608], [9.244, 3.935, 21.004], [1.242, 8.74, 15.758], [8.68, 4.143, 15.523], [9.244, 0.439, 21.003], [7.984, 0.436, 22.586], [10.394, 5.631, 19.205], [3.148, 0.723, 15.459], [9.275, 9.186, 22.953], [3.875, 3.789, 18.898], [10.189, 7.504, 17.331], [8.913, 0.41, 18.896], [3.991, 3.923, 21.024], [1.585, 9.183, 23.03], [5.401, 9.181, 21.494], [2.057, 7.858, 13.57], [2.736, 0.431, 22.604], [9.444, 3.065, 14.166], [1.272, 7.436, 21.208], [8.975, 3.91, 18.923], [6.836, 9.185, 23.016], [9.276, 5.689, 22.955], [2.31, 0.422, 17.353], [9.246, 7.433, 21.001], [10.353, 0.416, 17.497], [10.39, 9.109, 19.385], [6.514, 0.435, 21.201], [1.127, 2.194, 17.703], [6.45, 2.169, 17.393], [0.528, 9.287, 13.518], [9.475, 0.201, 13.997], [7.094, 9.042, 15.227], [2.297, 2.365, 9.862], [6.369, 5.606, 17.773], [6.576, 9.122, 17.643], [0.907, 6.153, 13.871], [4.65, 9.161, 12.399], [0.759, 9.191, 11.602], [7.543, 0.413, 14.351], [4.847, 5.697, 19.312], [10.984, 1.885, 14.074], [10.133, 3.734, 17.175], [4.808, 0.888, 17.018], [9.025, 7.332, 15.645], [1.62, 2.232, 15.732], [6.029, 7.324, 15.196], [3.649, 9.214, 15.619], [1.794, 0.223, 14.076], [5.157, 7.331, 17.171], [7.646, 7.385, 17.31]]}, "run_times": ["melt and quench of 2 cells with the learned potential PET-MAD, 64 runs (165 atoms): 1,986 to 4,777 s each on 4 vCPUs (AMD EPYC, Intel Xeon).", "r²SCAN relaxation, 128 runs (165 atoms): 116 to 967 s each on 16 vCPUs (AMD EPYC, Intel Xeon).", "HSE06 single point, 4 runs (165 atoms): 430 to 681 s each on 16 vCPUs (AMD EPYC)."]}